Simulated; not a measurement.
{"formula": "Y2Au4Ga3Ge", "space_group": "P-4m2", "property": "Bader charges", "method": {"name": "r²SCAN, with Bader's analysis of the density", "program": "our DFT code", "known_error": "In our tests on over 100 crystals, our DFT code's and VASP's mean charges of an element differed by 0.01 e in the median, and by about 0.3 e at most, in perchlorates, where our DFT code's match a calculation with all the electrons."}, "notes": ["Sites are numbered by element in the order of the structure's list, and are given only where an element's atoms differ by 0.05 e or more.", "A Bader charge is not an oxidation state: in a salt it's usually smaller, and in an alloy it also counts how the atoms share the space.", "Our own script averages the atoms' charges, and gives any maximum of the density on a bond between two like atoms of a non-metal or metalloid to those atoms.", "Electrons between the atoms, as in an electride, count as an atom's unless the density has a maximum there.", "The values leave out spin–orbit coupling."], "structure": {"cell": {"a": 4.25, "c": 10.902}, "sites": [["Y", "2g", 0, 0.5, 0.2409], ["Au", "1a", 0, 0, 0], ["Au", "1b", 0.5, 0.5, 0], ["Au", "2g", 0, 0.5, 0.6398], ["Ga", "1c", 0.5, 0.5, 0.5], ["Ga", "2g", 0, 0.5, 0.8654], ["Ge", "1d", 0, 0, 0.5]], "relaxed_in": "r²SCAN", "starting_structure": "a calculated one from the Alexandria database"}, "values": {"mean_charges_e": {"Y": 1.8, "Au": -1.15, "Ga": 0.3, "Ge": 0.09}, "charges_of_unlike_sites_e": {"Au1": -0.95, "Au2": -0.94, "Au3": -1.35, "Ga1": 0.4, "Ga2": 0.25}, "mean_basin_volumes_Å3": {"Y": 16.7, "Au": 24.7, "Ga": 15.4, "Ge": 18.3}}, "ground_state": {"method": "r²SCAN", "program": "our DFT code", "energy_above_hull_meV_per_atom": 42, "magnetic_order": "none"}, "run_times": {"this_property": ["Our DFT code, r²SCAN single point with Bader charges (10 atoms, 432 k-points): 40 s on 4 vCPUs (AMD EPYC)."]}}